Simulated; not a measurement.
{"formula": "Ba3Zn5", "space_group": "P6_3/mmc", "property": "optical response and colour of a metal", "method": {"name": "r²SCAN", "program": "dft", "known_error": "In our tests on 21 metals, its reflectance near 633 nm missed the measured one by 4 percentage points in the median, but by 19 to 28 in copper, TiN and AuAl₂, and in an earlier test by 38 in VN."}, "notes": ["The spectrum is that of independent particles, without local fields or spin–orbit coupling. The free electrons' damping isn't calculated, but taken as 0.1 eV. The transitions between bands are smeared by 0.1 eV, and their lifetimes, which would smooth peaks and dips, are left out.", "A reflectance is a flat surface's at normal incidence, and the colour is that of its mirror reflection in daylight. They and ε are means over polarisations. The film is free-standing and has that mean ε, and the sunlight is AM1.5G. The sphere is far smaller than the wavelength, and a value for a range is a mean over photon energy. The dip is the lowest clear local minimum from 390 to 750 nm, and its place is only rough.", "The lowest plasmon is taken as the first energy at which ε₁ rises through zero with an ε₂ under 2, or under 5 if that zero is sharp. The strongest peak of energy loss can lie far higher. Over 8 eV ε₁ often grazes zero, so the plasmon can be many eV wide, and another zero could have counted. Its energy hasn't been tested against measurement."], "structure": {"cell": {"a": 6.108, "c": 13.685}, "sites": [["Ba", "2a", 0, 0, 0], ["Ba", "4f", "1/3", "2/3", 0.1187], ["Zn", "4f", "1/3", "2/3", 0.6369], ["Zn", "6h", 0.8604, 0.7208, 0.25]], "relaxed_in": "r²SCAN", "starting_structure": "a calculated one, made by putting other elements into a structure from the Materials Project or the Crystallography Open Database and relaxing it with the learned potential PET-OMat"}, "values": {"unscreened_plasma_energy_of_free_electrons_eV": 3.08, "least_unscreened_plasma_energy_over_polarisations_eV": 1.72, "polarisation_of_plasmon_and_onset": "across c", "lowest_plasmon_eV": 9.27, "interband_onset_eV": null, "reflectance_percent": {"450 nm": 42, "550 nm": 55, "633 nm": 63, "650 nm": 65}, "permittivity_at_633_nm": {"ε1": -7.3, "ε2": 10}, "dip_in_reflectance": {"wavelength_nm": 490, "reflectance_percent": 36}, "interband_ε2": {"0.5 eV": 59, "0.75 eV": 35, "1 eV": 25, "1.25 eV": 31, "1.5 eV": 27, "2 eV": 9.9, "3 eV": 12, "5 eV": 4.2}, "plasmonic_quality_−ε1/ε2_at_633_nm": 0.7, "colour_CIELAB": {"L*": 78, "a*": 7, "b*": 13, "C*": 15}, "sunlight_absorbed_by_an_opaque_piece_percent": 41, "daylight_through_a_10_nm_film_percent": 44, "width_of_hyperbolic_range_eV": 0.0, "absorption_of_a_small_sphere_in_water_um2_per_um3": {"400 to 700 nm": 24, "700 to 1350 nm": 5.0}, "mean_interband_ε2_from_800_to_2500_nm": 33}, "ground_state": {"method": "r²SCAN", "program": "dft", "energy_above_hull_meV_per_atom": 10, "magnetic_order": "none"}, "notes_on_the_results": {"notes": ["The free electrons' plasma energy is 3.08 eV (3.6 across c and 1.7 along c). The plasmon is given for light polarised across c, where the crystal conducts best. That polarisation's ε₁ first rises through zero at 2.55 eV, but with an ε₂ of 6.9 that is too damped to count as a plasmon. The lowest zero that is sharp, or has little loss, is the plasmon at 9.27 eV.", "Up to 8 eV, the mean ε₂ of the transitions between bands has local peaks of 12 at 3.1 eV and 1.4 at 7.2 eV. For light polarised across c, the ε₂ of the transitions between bands is already over 1 at 0.3 eV, the lowest energy that is looked at, so no onset is given. A clear window, in which it stays under 1 just above the plasmon, is looked for only where the plasmon lies under 5 eV.", "At 633 nm, by axis, ε is −10 + 9.0i across c and −1.2 + 13i along c. Depending on the polarisation, it reflects 70% across c and 49% along c, a contrast of 21 points.", "Between 0.5 and 5 eV, a small sphere of it in water absorbs with its most prominent peak at 2.36 eV, where its cross-section for each volume is 37 μm² per μm³ and ε is −3.3 + 5.7i for the polarisation that absorbs most. By 5 eV that cross-section has risen further, to 131. The sphere's plasmon needs ε₁ near −3.5 and a small ε₂.", "From 0.90 eV to 1.43 eV, ε₁ is negative for one polarisation and positive for another, and that is the widest of several such stretches. But to count as hyperbolic it has to be larger in size than ε₂ in both, and no such range is 0.05 eV wide. Within that stretch it comes nearest at 0.97 eV, where ε is −9.7 + 31i across c and 5.7 + 17i along c."]}, "run_times": {"this_property": ["r²SCAN single point with independent-particle optics (16 atoms, 196 k-points, 245 bands, k·p interpolation between the k-points): 2.1 min on 4 vCPUs (AMD EPYC)."]}}